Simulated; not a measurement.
{"formula": "C10H12ClN3O", "space_group": "P-1", "property": "band gap", "method": {"name": "HSE06, without phonons or spin–orbit coupling, but for the values that name the coupling", "program": "dft", "known_error": "In our tests on crystals of molecules or rare-gas atoms, HSE06's gap was 2 to 4.6 eV narrower than our G₀W₀'s and 3.8 narrower than one measured band gap, though 0.3 above one edge of absorption."}, "notes": ["HSE06's band edges were sought on its k-mesh, at points where the ground state's bands lie at or near their edges, and where its own levels pointed to a narrower gap. So a place that symmetry doesn't fix is usually taken from those bands, and is only rough.", "Coordinates of k are in the reciprocal axes of the conventional cell."], "structure": {"cell": {"a": 6.986, "b": 7.813, "c": 10.041, "alpha": 89.04, "beta": 71.56, "gamma": 73.22}, "sites": [["C", "2i", 0.0184, 0.0013, 0.2525], ["C", "2i", 0.0269, 0.1222, 0.6511], ["C", "2i", 0.0701, 0.7996, 0.7373], ["C", "2i", 0.0778, 0.6968, 0.3066], ["C", "2i", 0.166, 0.9434, 0.1181], ["C", "2i", 0.177, 0.1028, 0.0435], ["C", "2i", 0.2218, 0.6395, 0.1713], ["C", "2i", 0.2684, 0.7626, 0.0745], ["C", "2i", 0.3142, 0.2548, 0.8385], ["C", "2i", 0.4701, 0.3579, 0.614], ["H", "2i", 0.0115, 0.3721, 0.0931], ["H", "2i", 0.0355, 0.7339, 0.6559], ["H", "2i", 0.0471, 0.5966, 0.38], ["H", "2i", 0.142, 0.0824, 0.5465], ["H", "2i", 0.241, 0.7566, 0.7194], ["H", "2i", 0.297, 0.4972, 0.1435], ["H", "2i", 0.3321, 0.4115, 0.5798], ["H", "2i", 0.3787, 0.7193, 0.9687], ["H", "2i", 0.398, 0.9782, 0.8567], ["H", "2i", 0.3943, 0.6985, 0.4792], ["H", "2i", 0.4972, 0.4655, 0.6665], ["H", "2i", 0.4846, 0.9153, 0.3303], ["O", "2i", 0.2131, 0.4064, 0.8952], ["N", "2i", 0.0423, 0.2454, 0.1248], ["N", "2i", 0.3039, 0.1007, 0.912], ["N", "2i", 0.4439, 0.2165, 0.706], ["Cl", "2i", 0.3932, 0.2123, 0.308]], "relaxed_in": "r²SCAN+rVV10", "starting_structure": "a measured one from the Crystallography Open Database"}, "values": {"band_gap_eV": 4.13, "gap_type": "indirect", "valence_top_at": "zone-boundary point k = (0.5, 0, 0.5)", "conduction_bottom_at": "zone-boundary point k = (0.5, 0, 0)", "least_direct_gap_eV": 4.17, "least_direct_gap_at": "near k = (0.33, 0.07, 0.08)", "band_gap_with_spin_orbit_eV": 4.13}, "ground_state": {"method": "r²SCAN+rVV10", "program": "dft", "energy_above_hull_meV_per_atom": 151, "band_gap_eV": 3.25, "magnetic_order": "none"}, "notes_on_the_results": {"notes": ["Spin–orbit coupling doesn't change the gap in r²SCAN on this structure, and so is taken not to change HSE06's."]}, "run_times": {"this_property": ["HSE06 single point with band energies (54 atoms, 12 k-points, bands at 8 k-points): 32 s on 16 vCPUs (AMD EPYC).", "r²SCAN single point, 2 runs (54 atoms): 6 s (18 k-points) and 17 s (90 k-points) on 16 vCPUs.", "r²SCAN single point with band energies, 2 runs (54 atoms, 18 k-points): 11 s (bands at 51 k-points) and 21 s (bands at 94 k-points) on 16 vCPUs (AMD EPYC).", "r²SCAN+SOC single point with band energies (54 atoms, 18 k-points, with a search for the band edges over many further k-points): 17 s on 16 vCPUs (AMD EPYC).", "Together these used 28 vCPU-minutes.", "Of these, the runs added for a study of the band edges with spin–orbit coupling (methods run: r²SCAN, r²SCAN+SOC) used 19 vCPU-minutes.", "A calculation may also rest on runs that weren't added for it."]}}